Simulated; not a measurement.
{"property": "binding of a point defect to a dislocation", "host": "ZnSe", "host_structure": "zinc-blende", "dislocation": "30° Shockley partial", "burgers_vector": "1/6⟨112⟩, 2.31 Å long", "line": "⟨110⟩", "glide_plane": "{111}", "core": "Se core", "form": "a bonding that the learned potential proposed", "defect": "Ga in place of Zn", "series": ["Substitutes for Zn, and its vacancy, at the 30° Shockley partial (Se core) in ZnSe, by defect", "Ga in place of Zn at the dislocations of ZnSe, by dislocation"], "definition": "The defect's energy in the perfect crystal less that at its best place found at the core, each over the same cell without it, so that a positive value means attraction. The defect is defined by the atoms added and removed, and may take any shape. The main value has the Fermi level at the middle of each method's own gap, and on each side the charge that HSE06 makes stable there, among those found. The cores' own bands keep their filling.", "cell": "A periodic cell of 576 atoms, 16.0 Å long along the line, has two straight dislocations of opposite sign, joined by a ribbon of intrinsic stacking fault. Each lies 19 Å from the nearest other, and the cell was strained to cancel its mean stress, except along the line. The two cores are chemically unlike, and can carry opposite charges, which shifts each one's electrostatic potential. One dislocation takes the defect.", "method": "Plane-wave PAW DFT in our DFT code, at 0 K, with no vibrations or spin–orbit coupling. Every run has a cutoff of 330 eV (the middle of its fade, and below the program's default for many elements), with our DFT code's larger frozen core for Se, and Gaussian smearing of 0.01 eV. r²SCAN relaxed the structures, at its own lattice. The values in HSE06 and a dielectric-dependent r²SCAN hybrid (15.6% exact exchange, which is 1/ε∞ in r²SCAN) are single points on those. Each supercell's energy follows our DFT code's search for lower electronic states, magnetic ones included. The reference is a perfect supercell of 576 atoms with the same length along the line. Forces are under 0.02 eV/Å, at the k-point (¼, ¼, ¼). Charged cells have Kumagai and Oba's correction, with r²SCAN's static permittivity (a mean of 9.5), and the two cells are aligned by the potential at the atoms farthest from the cores. A charge counts only where our own test finds its carriers bound to the defect, and not spread through the cell or along a core. A carrier that only a hybrid's own relaxation would trap is missed.", "search": "At the core the learned potential PET-MAD made 62 relaxations, from unlike sites and from random leaps. At each charge of the main search another learned potential relaxed 42 starts. DFT relaxed 11 structures: the lowest of those and some sites picked for their strain or bonding, and at other charges its own lowest and some with a bond opened. The perfect crystal was searched likewise, with 9 in DFT.", "known_errors": "This kind of calculation missed its small check against measurements. In Si, r²SCAN binds neutral O 44% and neutral B 90% more strongly than measured, and neutral Au 53% more weakly, though measurements average over sites. A weaker check of sites, mostly against images of nitride alloys, passed with 9 of 10: in eight cases in GaN, AlN and diamond (four from one experiment) r²SCAN puts the solute on the observed side of the core, as its size alone would, and in GaN it picks the dislocation that gathers more Al, but not the one that gathers more Mg. Binding energies in other hosts, and the charge levels, are unchecked. In 15 repeats, a cell with 1.8 times the atoms changed r²SCAN's binding by 0.025 eV (3%) on average, and by up to 0.08 eV (20%) for a charged dopant in GaAs. In 5, a longer line changed it by 0.016 eV (1%) on average. In 29 random cases, two searches from different seeds, one twice as wide and neither with exchanges of atoms, gave main values within 0.05 eV in 25. For a vacancy and an interstitial in SiC they differed by 0.6 and 0.7 eV (19 and 66%). In 6 cases the energy at some charge differed by over 0.1 eV, so the other charges and the levels are less sure. On 67 bindings in 14 semiconductors, r²SCAN in VASP differed by 0.024 eV (2%) on average, and at most by 0.18 eV (43%), for Cu in InP. That leaves out five in which VASP ended in another spin state, and those in which it gave no value. In 58 tests of r²SCAN, PBEsol and RPBE on small cells, these settings gave forces within 0.5% of those at 600 eV with the default cores.", "doubts": ["A charged defect's binding here includes the electrostatic potential of a charged line, which depends on the distance to the other core, and in a real crystal on its screening."], "charge": {"at_the_core": 1, "in_the_perfect_crystal": 1}, "binding_energy_eV": {"r²SCAN": 0.71, "HSE06": 0.75, "dielectric-dependent r²SCAN hybrid": 0.76}, "agreement": "All find attraction. They span 0.05 eV, or 7% of their mean size.", "by_charge": {"+1": {"r²SCAN at the core": "4 Se at 2.38–2.54 Å, 0.0 μB", "r²SCAN in the perfect crystal": "4 Se at 2.43 Å, 0.0 μB", "binding_eV": {"r²SCAN": 0.71, "HSE06": 0.75}}, "0": {"r²SCAN at the core": "leaves electrons in a band", "r²SCAN in the perfect crystal": "leaves electrons in a band"}, "−1": {"r²SCAN at the core": "leaves electrons in a band", "r²SCAN in the perfect crystal": "3 Se + 3 Zn at 2.62–2.88 Å, 0.0 μB, and metastable, as freeing carriers to a band gains 0.54 eV"}, "−3": {"r²SCAN at the core": "not calculated", "r²SCAN in the perfect crystal": "leaves electrons in a band"}}, "charge_levels": {"about": "Transitions between the charges that count, in eV above the perfect crystal's valence edge, so with no shallow, hydrogen-like ones. HSE06 has only the charges that r²SCAN makes stable, or nearly so, in or near its gap, at the core or in the crystal. The core's are given only within the window in which the clean core stays neutral, as judged by the clean array's bands and by opening or forming a bond to trap two carriers, with like trials of one. Here it's narrowed by a deeper trap, which separate runs found by relaxing a guest's charged form without the guest.", "r²SCAN": {"crystal's_gap": 1.88, "in_the_perfect_crystal": "none found", "window": [0.73, 1.77], "at_the_core": "none found", "binding_eV_with_the_Fermi_level_at_the_window's_ends": [0.71, 0.71]}, "HSE06": {"crystal's_gap": 2.42, "in_the_perfect_crystal": "none found", "window": [1.09, 2.31], "at_the_core": "none found", "binding_eV_with_the_Fermi_level_at_the_window's_ends": [0.75, 0.75]}}, "by_place": {"about": "r²SCAN's binding at each unlike place that it relaxed, with the charge +1 there and in the perfect crystal.", "columns": ["x from the core's middle (Å)", "y", "the clean site's volume (% over the crystal's)", "nearest atoms", "binding (eV)"], "rows": [[-0.5, 0.4, -2.2, "4 Se at 2.38–2.54 Å", 0.71], [0.1, 0.4, -2.2, "4 Se at 2.38–2.55 Å", 0.67], [-0.6, 0.4, -2.2, "4 Se at 2.37–2.51 Å", 0.64], [0.2, 0.4, -2.1, "4 Se at 2.37–2.52 Å", 0.63], [-4.0, 0.5, -0.8, "4 Se at 2.35–2.48 Å", 0.57], [2.1, 3.7, 4.1, "4 Se at 2.42–2.48 Å", 0.2], [10.8, -9.3, 0.0, "4 Se at 2.43 Å", 0.0, "between the dislocations"]]}, "structures_in_r²SCAN": {"about": "Of the main states. Atoms are given in Å from the guest, with z along the line, and at the core y normal to {111}. The crystal's nearest neighbours are 2.45 Å apart. A Löwdin charge depends on its basis, and suits only a comparison of the two places.", "clean_core": {"period_ang": 8.01, "in_8.01_ang_of_line": {"rings_of_3_4_5_or_7_atoms": {"4": 1}, "atoms_without_their_four_usual_neighbours": {"Se bonded to 3 Zn": 2}}, "shortest_and_longest_bonds_ang": {"Zn–Se": [2.36, 2.58]}, "least_and_greatest_bond_angle_deg": [85, 134]}, "at_the_core": {"ang_from_the_core's_middle": 0.7, "side": "level with its middle", "clean_site's_Voronoi_volume_percent_over_the_crystal's": -2.2, "clean_site's_neighbours": {"Se": 4}, "electron's_potential_energy_at_the_clean_site_over_the_far_atoms'_eV": 0.67, "nearest_atoms": "4 Se at 2.38–2.54 Å", "ang_off_its_site": 0.17, "host_atoms_that_moved_over_0.3_bonds": 1, "Lowdin_charge_e": 0.27, "moment_added_to_the_cell_muB": 0.0, "charge_correction_eV": 0.08, "atoms": ["Ga 0.00 0.00 0.00", "Se 1.95 -0.85 -1.06", "Se -1.24 -0.74 1.89", "Se 0.29 2.46 0.35", "Se -1.29 -0.67 -2.08", "Se 1.93 -0.79 2.94", "Zn -1.36 -3.15 1.69", "Zn -0.91 3.34 -1.67", "Zn 2.07 -3.20 -0.55", "Zn 0.10 0.09 -3.97", "Zn -3.50 0.13 1.90", "Se -0.23 -4.03 -0.31", "Zn -1.34 -3.15 -2.27", "Zn -3.57 0.17 -2.04", "Zn -0.85 3.21 2.43", "Zn 4.16 0.10 -0.91", "Zn 2.71 3.26 0.65"]}, "in_the_perfect_crystal": {"nearest_atoms": "4 Se at 2.43 Å", "ang_off_its_site": 0.0, "host_atoms_that_moved_over_0.3_bonds": 0, "Lowdin_charge_e": 0.26, "moment_added_to_the_cell_muB": 0.0, "charge_correction_eV": 0.08, "atoms": ["Ga 0.00 0.00 0.00", "Se 0.00 2.43 0.00", "Se -2.29 -0.81 0.00", "Se 1.15 -0.81 -1.99", "Se 1.15 -0.81 1.99", "Zn 3.51 0.02 -1.99", "Zn 3.51 0.02 1.99", "Zn -3.48 0.02 -2.05", "Zn 2.36 3.28 0.00", "Zn 1.15 -3.32 -1.99", "Zn -1.18 3.28 -2.05", "Zn -0.03 0.02 -4.04", "Zn -3.48 0.02 2.05", "Zn -1.18 3.28 2.05", "Zn 1.15 -3.32 1.99", "Zn -2.30 -3.32 0.00", "Zn -0.03 0.02 4.04"]}}, "run_times": ["r²SCAN relaxation of the host alone in the dipole's cell, with a search for lower electronic states, in our DFT code (576 atoms): 45 s on one H100.", "a search of a defect's sites and shapes, with the learned potential PET-MAD, 2 runs (576 atoms): 188 to 214 s each on 16 vCPUs (AMD EPYC, Intel Xeon).", "r²SCAN relaxation of the defect in the dipole's cell, with a search for lower electronic states, in our DFT code, 11 runs (576 atoms): 44 to 55 s each on one H100.", "relaxations with a learned potential, and not DFT, 7 runs (576 atoms): 3 to 9 s each on one shared H100.", "r²SCAN relaxation of the host after the guest has left, in the dipole's cell, with a search for lower electronic states, in our DFT code, 2 runs (576 atoms): 50 to 54 s each on one H100.", "HSE06 single point of the defect in the dipole's cell, with a search for lower electronic states, in our DFT code, 2 runs (576 atoms): 98 to 103 s each on one H100.", "HSE06 single point of the host alone in the dipole's cell, with a search for lower electronic states, in our DFT code (576 atoms): 102 s on one H100.", "r²SCAN relaxation of carriers that the clean core traps, in the dipole's cell, with a search for lower electronic states, in our DFT code, 7 runs (576 atoms): 47 to 299 s each on one H100.", "HSE06 single point of carriers that the clean core traps, in the dipole's cell, with a search for lower electronic states, in our DFT code, 3 runs (576 atoms): 99 to 110 s each on one H100.", "dielectric-dependent r²SCAN hybrid single point of the defect in the dipole's cell, with a search for lower electronic states, in our DFT code (576 atoms): 138 s on one H100.", "dielectric-dependent r²SCAN hybrid single point of the host alone in the dipole's cell, with a search for lower electronic states, in our DFT code (576 atoms): 134 s on one H100.", "r²SCAN relaxation of the host alone in the perfect supercell, with a search for lower electronic states, in our DFT code (576 atoms): 46 s on one H100.", "r²SCAN relaxation of the defect in the perfect supercell, with a search for lower electronic states, in our DFT code, 9 runs (576 atoms): 44 to 193 s each on one H100.", "HSE06 single point of the defect in the perfect supercell, with a search for lower electronic states, in our DFT code, 2 runs (576 atoms): 100 s each on one H100.", "HSE06 single point of the host alone in the perfect supercell, with a search for lower electronic states, in our DFT code (576 atoms): 96 s on one H100.", "dielectric-dependent r²SCAN hybrid single point of the defect in the perfect supercell, with a search for lower electronic states, in our DFT code (576 atoms): 130 s on one H100.", "dielectric-dependent r²SCAN hybrid single point of the host alone in the perfect supercell, with a search for lower electronic states, in our DFT code (576 atoms): 143 s on one H100."]}